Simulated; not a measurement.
{"formula": "SrNbO3", "space_group": "Pm-3m", "property": "Raman spectrum", "method": {"name": "harmonic modes at Γ, from force constants by perturbation theory in r²SCAN", "program": "The DFT code, with our own scripts for the modes and their symmetries", "known_error": "In our tests on 8 metals, half of 23 measured Raman lines were met within 2.1%, but three were 13 to 15% off."}, "notes": ["The k-points can move a metal's low modes far: in our tests a denser mesh raised one by half in one metal, and made a large imaginary one real in another.", "The remaining notes are on the crystal's structure and ground state.", "A measured crystal that otherwise matches it is reported with a distortion to a lower symmetry, which the calculated one lacks."], "caution": "Some of these results are doubtful; see the notes after them.", "structure": {"cell": {"a": 4.038}, "sites": [["Sr", "1a", 0, 0, 0], ["Nb", "1b", 0.5, 0.5, 0.5], ["O", "3c", 0, 0.5, 0.5]], "relaxed_in": "r²SCAN", "starting_structure": "a calculated one from the Materials Project"}, "values": {"lines_allowed_by_symmetry": 0, "strongest_line_cm-1": null, "strongest_line_percent_of_area": null, "strongest_line_efficiency_1e-9_per_cm_per_sr": 0, "total_efficiency_1e-9_per_cm_per_sr": 0, "lines": [], "optical_modes_by_where_symmetry_allows_them": {"infrared": "3T1u", "neither Raman nor infrared": "T2u"}}, "ground_state": {"method": "r²SCAN", "program": "dft", "energy_above_hull_meV_per_atom": 4, "magnetic_order": "none"}, "notes_on_the_results": {"notes": ["There is no first-order Raman line. Weaker scattering by pairs of phonons isn't calculated.", "Its harmonic spectrum, by frozen waves, has a mode of 91i cm⁻¹ at M, so the crystal may distort at 0 K, and all of this is for the undistorted structure."]}, "run_times": {"this_property": ["r²SCAN DFPT Γ-point phonons with their ground state (5 atoms, 1,372 k-points): 65 s on 16 vCPUs (AMD EPYC)."]}}